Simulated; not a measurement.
{"material": "amorphous Nb₂O₅ on monolayer WS₂", "family": "amorphous insulators on monolayer channels", "design": {"channel": "WS2", "host": "Nb", "guest": null, "share": 0.4, "nitrogen": 0}, "what": "one periodic stack of amorphous Nb₂O₅ and monolayer WS₂, with two interfaces", "formula": "Nb32W12H8O84S24", "method": "A stack is periodic, with one perfect trigonal prismatic sheet of 12 formula units between the two faces of a film of the insulator. The film was melted and quenched alone by the learned potential PET-MAD, with every mass set to 25 u, and four hydrogens on each face, which extra anions balance (two H₂O in an oxide). Restraints kept it within 21 Å, the anions apart, and each hydrogen on an anion near its face. That potential, with D3's dispersion, laid the sheet on the film and set the stack's height. Then r²SCAN+rVV10 relaxed its atoms for up to about eight steps at Γ, and r²SCAN at one other k-point lined up the sheet and the film's middle by the potentials at their atoms. The insulator's edges are medians over 6 cells of the glass alone, which PET-MAD quenched and r²SCAN relaxed. They are from PBE0 with 1/ε∞ of exact exchange, in one snapshot of PET-MAD's zero-point and 300 K vibrations. The sheet is cut from the 2H crystal, as r²SCAN+rVV10 relaxes that. Its edges are the free sheet's in HSE06, each moved as spin–orbit coupling moves r²SCAN's. The code is our DFT code, but for the crystal, the spin–orbit shifts and the glass's ε∞, which are VASP's.", "check_against_measurements": {"summary": "This method failed its check, against 20 barriers for holes by photoemission on MoS₂ and WS₂ of one or more layers. A change of insulator was 1.31 eV off (root mean square), where 0.5 was allowed and predicting no change gives 1.28. The values were 1.0 eV off, and the worst, one each of TiO₂ and ZnO, 2.5 eV. Three changes of channel on silica were 0.95 eV off, against 0.57. Six conduction edges by internal photoemission were from 0.4 eV too low to 1.4 eV too high. These figures are from before hydrogen was tethered to the anions in the melt. The channel's gap, which the barrier for electrons subtracts, is unchecked, as are the density, the permittivity and the bonds.", "properties": {}}, "caveats": ["The barriers rest on the dipoles of the film's faces, which the potential and the assumed amount of hydrogen set, and the standard errors leave that out. The potential feels no long-range field, and nothing keeps a film unpolarised. So a stack's barriers are for the film's middle, between faces whose own can differ by 2 eV. An insulator that is grown on a sheet may meet it quite differently, and its screening of the sheet's gap isn't included.", "A stack has a gap if r²SCAN gives it over 0.3 eV at its one k-point. The others are averaged in, and the mean is unsound if they are the majority.", "By our own rule, a cell is partly crystallised if its cations' strongest Bragg peak is over half a perfect crystal's. Glassy ones have 0.15 to 0.4 of it, and some lie between.", "The hybrid's gaps of these glasses can miss those of real films by about 2 eV either way. Silica's is 9.9 eV against a measured 8.9 (Afanas'ev and Stesmans, 2000).", "The quick quench leaves defects in some films, such as molecules of water, or silicon with under four anions."], "this_stack": {"electron_barrier_ev": 0.163, "hole_barrier_ev": 3.015, "r2scan_gap_at_one_k_point_ev": 1.362}, "mean_of_all_stacks": {"electron_barrier_ev": -0.037, "hole_barrier_ev": 3.216, "percent_with_a_gap": 100.0}, "partly_crystallised": false, "strongest_bragg_peak_of_the_cations": 0.251, "closest_pair_across_without_hydrogen": {"atoms": "S–O", "angstrom": 2.96}, "hydrogens_on_no_anion": 0, "oxygens_with_two_or_more_hydrogens": 1, "quench_ps": 14.7, "structure_from_learned_potential": {"lattice_angstrom": [[10.97, 0.0, 0.0], [-5.485, 9.5, 0.0], [0.0, 0.0, 26.327]], "sites_fractional": [["W", 0.1671, 0.6688, 0.055], ["S", 0.8337, 0.3353, 0.9965], ["S", 0.8338, 0.3354, 0.1147], ["W", 0.3347, 0.0021, 0.0541], ["S", 0.9995, 0.6677, 0.996], ["S", 0.0004, 0.6695, 0.1143], ["W", 0.167, 0.1688, 0.0548], ["S", 0.8336, 0.8355, 0.9954], ["S", 0.833, 0.8349, 0.1137], ["W", 0.3337, 0.5023, 0.0553], ["S", 0.0001, 0.1685, 0.9961], ["S", 0.0005, 0.168, 0.1144], ["W", 0.5004, 0.8355, 0.0547], ["S", 0.1667, 0.5019, 0.9964], ["S", 0.1667, 0.5025, 0.1146], ["W", 0.5004, 0.3355, 0.055], ["S", 0.1664, 0.002, 0.9951], ["S", 0.1689, 0.0026, 0.1128], ["W", 0.6665, 0.6681, 0.0548], ["S", 0.3332, 0.3355, 0.9957], ["S", 0.333, 0.335, 0.1145], ["W", 0.8336, 0.0018, 0.055], ["S", 0.4999, 0.6683, 0.9955], ["S", 0.5006, 0.6695, 0.1143], ["W", 0.6665, 0.1685, 0.0552], ["S", 0.3331, 0.8342, 0.9952], ["S", 0.3337, 0.836, 0.114], ["W", 0.8328, 0.5016, 0.0553], ["S", 0.5014, 0.1697, 0.9952], ["S", 0.4995, 0.1685, 0.1142], ["W", 0.9999, 0.8349, 0.0545], ["S", 0.6676, 0.5018, 0.9956], ["S", 0.6667, 0.5023, 0.1145], ["W", 0.0003, 0.3349, 0.0555], ["S", 0.6679, 0.0027, 0.9956], ["S", 0.6672, 0.002, 0.1143], ["Nb", 0.5773, 0.9172, 0.6562], ["Nb", 0.5243, 0.524, 0.5286], ["O", 0.436, 0.0527, 0.3586], ["O", 0.6038, 0.6537, 0.3578], ["O", 0.8158, 0.8555, 0.2899], ["O", 0.0316, 0.1239, 0.2902], ["O", 0.0726, 0.7442, 0.7987], ["O", 0.7506, 0.5007, 0.664], ["O", 0.4735, 0.202, 0.6394], ["O", 0.7877, 0.7485, 0.6258], ["O", 0.7743, 0.1629, 0.5116], ["O", 0.8838, 0.136, 0.8309], ["O", 0.6652, 0.8741, 0.7057], ["Nb", 0.0958, 0.6499, 0.5632], ["O", 0.9879, 0.3608, 0.3379], ["Nb", 0.7856, 0.0574, 0.4571], ["O", 0.8017, 0.1727, 0.399], ["O", 0.5419, 0.5132, 0.4478], ["O", 0.4249, 0.7494, 0.6248], ["O", 0.0188, 0.7511, 0.2771], ["Nb", 0.5403, 0.0866, 0.8011], ["O", 0.1079, 0.395, 0.2398], ["Nb", 0.8714, 0.3669, 0.3948], ["O", 0.1342, 0.9668, 0.459], ["O", 0.361, 0.9293, 0.8017], ["O", 0.0632, 0.8148, 0.7024], ["O", 0.0023, 0.3376, 0.9023], ["O", 0.9627, 0.5782, 0.3754], ["O", 0.6451, 0.0076, 0.7783], ["O", 0.1467, 0.5922, 0.6202], ["O", 0.3328, 0.4318, 0.5261], ["O", 0.9261, 0.9652, 0.6999], ["O", 0.7573, 0.5286, 0.7941], ["O", 0.9217, 0.4082, 0.7983], ["Nb", 0.2108, 0.8304, 0.745], ["O", 0.0045, 0.405, 0.4487], ["O", 0.2048, 0.1554, 0.3737], ["O", 0.1631, 0.4268, 0.6907], ["O", 0.0167, 0.9412, 0.2087], ["O", 0.8767, 0.7378, 0.8701], ["O", 0.5821, 0.904, 0.337], ["O", 0.5652, 0.7138, 0.5356], ["O", 0.7687, 0.6675, 0.5347], ["O", 0.0688, 0.2591, 0.5437], ["O", 0.46, 0.4684, 0.7965], ["O", 0.4036, 0.687, 0.4016], ["Nb", 0.0233, 0.9501, 0.2796], ["O", 0.0169, 0.1619, 0.449], ["O", 0.9884, 0.7178, 0.6064], ["O", 0.8624, 0.36, 0.6894], ["O", 0.2555, 0.2775, 0.6284], ["O", 0.1781, 0.5664, 0.5183], ["O", 0.2581, 0.7807, 0.3472], ["O", 0.6306, 0.2383, 0.7492], ["Nb", 0.4304, 0.867, 0.3902], ["Nb", 0.0728, 0.7419, 0.3418], ["O", 0.246, 0.2451, 0.7314], ["Nb", 0.9243, 0.6139, 0.8412], ["O", 0.1718, 0.0241, 0.6355], ["O", 0.6983, 0.3602, 0.3743], ["Nb", 0.7087, 0.8418, 0.3463], ["Nb", 0.9772, 0.8766, 0.6539], ["O", 0.5129, 0.3524, 0.7116], ["O", 0.2261, 0.033, 0.2905], ["O", 0.2623, 0.1303, 0.5352], ["O", 0.8225, 0.934, 0.499], ["Nb", 0.7877, 0.5647, 0.5949], ["O", 0.8426, 0.9434, 0.3979], ["Nb", 0.306, 0.43, 0.751], ["O", 0.0235, 0.8815, 0.3593], ["O", 0.7417, 0.3424, 0.4605], ["Nb", 0.8514, 0.2952, 0.8574], ["Nb", 0.1434, 0.3956, 0.4902], ["Nb", 0.5731, 0.3881, 0.7821], ["O", 0.215, 0.8436, 0.5392], ["Nb", 0.3114, 0.0036, 0.4977], ["Nb", 0.4101, 0.5128, 0.388], ["O", 0.8182, 0.4392, 0.882], ["O", 0.6573, 0.1483, 0.861], ["O", 0.6918, 0.9354, 0.5999], ["O", 0.8385, 0.8844, 0.7988], ["O", 0.632, 0.1055, 0.6629], ["O", 0.6006, 0.9409, 0.4387], ["O", 0.2605, 0.4156, 0.4328], ["O", 0.0776, 0.6208, 0.884], ["Nb", 0.0593, 0.0386, 0.4144], ["Nb", 0.6714, 0.2591, 0.5292], ["O", 0.2966, 0.4678, 0.3297], ["Nb", 0.8121, 0.9933, 0.7577], ["O", 0.5807, 0.3707, 0.5111], ["O", 0.3013, 0.0335, 0.7228], ["O", 0.7159, 0.3357, 0.5948], ["Nb", 0.2872, 0.6421, 0.6753], ["Nb", 0.3185, 0.1737, 0.6783], ["O", 0.3712, 0.8377, 0.7026], ["O", 0.3019, 0.2997, 0.2666], ["Nb", 0.5746, 0.3536, 0.4321], ["O", 0.3408, 0.896, 0.446], ["O", 0.1702, 0.4245, 0.7898], ["Nb", 0.6542, 0.3004, 0.6747], ["O", 0.909, 0.5231, 0.5449], ["O", 0.4909, 0.2366, 0.8251], ["O", 0.9661, 0.9841, 0.5873], ["O", 0.1484, 0.6312, 0.7274], ["O", 0.4569, 0.3572, 0.3697], ["Nb", 0.0016, 0.3813, 0.732], ["O", 0.5776, 0.4948, 0.5923], ["O", 0.5191, 0.2609, 0.2821], ["O", 0.4976, 0.0921, 0.5296], ["Nb", 0.756, 0.8319, 0.5592], ["Nb", 0.3771, 0.1657, 0.3325], ["O", 0.4105, 0.5982, 0.7118], ["Nb", 0.1155, 0.3325, 0.2985], ["Nb", 0.1457, 0.1573, 0.5782], ["O", 0.4287, 0.1784, 0.4446], ["O", 0.9413, 0.1932, 0.7384], ["H", 0.6135, 0.3067, 0.2961], ["H", 0.0104, 0.863, 0.1897], ["H", 0.2901, 0.2447, 0.2363], ["H", 0.3915, 0.3855, 0.2629], ["H", 0.9798, 0.1582, 0.8364], ["H", 0.0571, 0.4402, 0.9063], ["H", 0.1698, 0.6884, 0.8716], ["H", 0.8588, 0.8002, 0.8469]]}, "structure_after_r2scan": {"lattice_angstrom": [[10.97, 0.0, 0.0], [-5.485, 9.5, 0.0], [0.0, 0.0, 26.327]], "sites_fractional": [["W", 0.1701, 0.6721, 0.0547], ["S", 0.8368, 0.3384, 0.996], ["S", 0.8368, 0.3384, 0.1147], ["W", 0.338, 0.0053, 0.0538], ["S", 0.0027, 0.6716, 0.9953], ["S", 0.0037, 0.6726, 0.1145], ["W", 0.1702, 0.1719, 0.0546], ["S", 0.8368, 0.8389, 0.9948], ["S", 0.8353, 0.8373, 0.1137], ["W", 0.3369, 0.5054, 0.0548], ["S", 0.0034, 0.1715, 0.9955], ["S", 0.0038, 0.1714, 0.1147], ["W", 0.5036, 0.8383, 0.0544], ["S", 0.1701, 0.5053, 0.9956], ["S", 0.1705, 0.5058, 0.1145], ["W", 0.5037, 0.3384, 0.0545], ["S", 0.17, 0.0053, 0.9946], ["S", 0.1731, 0.0061, 0.1131], ["W", 0.6697, 0.6713, 0.0542], ["S", 0.3368, 0.3387, 0.995], ["S", 0.337, 0.3384, 0.1143], ["W", 0.837, 0.0052, 0.0548], ["S", 0.5031, 0.6714, 0.9948], ["S", 0.5038, 0.6721, 0.1141], ["W", 0.6701, 0.1718, 0.0549], ["S", 0.3366, 0.8375, 0.9945], ["S", 0.3374, 0.8392, 0.1139], ["W", 0.8366, 0.5053, 0.055], ["S", 0.5049, 0.1727, 0.9946], ["S", 0.503, 0.1714, 0.1141], ["W", 0.0034, 0.8387, 0.0544], ["S", 0.6706, 0.5048, 0.9948], ["S", 0.6695, 0.5051, 0.1143], ["W", 0.0037, 0.3382, 0.0552], ["S", 0.6708, 0.0057, 0.995], ["S", 0.6698, 0.0047, 0.1143], ["Nb", 0.5745, 0.9189, 0.6576], ["Nb", 0.5213, 0.5249, 0.5286], ["O", 0.4332, 0.0564, 0.3597], ["O", 0.6035, 0.658, 0.3615], ["O", 0.8128, 0.8548, 0.2923], ["O", 0.0287, 0.1237, 0.2906], ["O", 0.0711, 0.7421, 0.7965], ["O", 0.7464, 0.5023, 0.6644], ["O", 0.4743, 0.203, 0.6418], ["O", 0.7821, 0.7465, 0.626], ["O", 0.7724, 0.1623, 0.5115], ["O", 0.8847, 0.134, 0.8274], ["O", 0.6672, 0.8769, 0.7045], ["Nb", 0.0918, 0.6476, 0.5636], ["O", 0.9879, 0.3611, 0.3386], ["Nb", 0.7845, 0.0553, 0.4574], ["O", 0.8007, 0.1718, 0.3992], ["O", 0.5393, 0.5113, 0.449], ["O", 0.4303, 0.7407, 0.6252], ["O", 0.0143, 0.7485, 0.2781], ["Nb", 0.5381, 0.0837, 0.8004], ["O", 0.1052, 0.3955, 0.2411], ["Nb", 0.8714, 0.3663, 0.3952], ["O", 0.1392, 0.9691, 0.4581], ["O", 0.3608, 0.9209, 0.8003], ["O", 0.0648, 0.8109, 0.7004], ["O", 0.9996, 0.3307, 0.9004], ["O", 0.9597, 0.5791, 0.3772], ["O", 0.6462, 0.0105, 0.7756], ["O", 0.1454, 0.5946, 0.6209], ["O", 0.3287, 0.4276, 0.5252], ["O", 0.9275, 0.9638, 0.7002], ["O", 0.7544, 0.5256, 0.7937], ["O", 0.9213, 0.4064, 0.7966], ["Nb", 0.2115, 0.8275, 0.7443], ["O", 0.0012, 0.4014, 0.4494], ["O", 0.2045, 0.159, 0.3735], ["O", 0.1694, 0.4266, 0.6898], ["O", 0.0158, 0.9377, 0.2101], ["O", 0.8797, 0.7366, 0.8689], ["O", 0.5765, 0.902, 0.3367], ["O", 0.5624, 0.7123, 0.5357], ["O", 0.7655, 0.666, 0.5351], ["O", 0.0655, 0.2552, 0.5456], ["O", 0.4543, 0.4621, 0.7998], ["O", 0.3981, 0.6851, 0.4017], ["Nb", 0.0196, 0.9496, 0.2804], ["O", 0.0196, 0.1642, 0.4507], ["O", 0.9835, 0.7152, 0.6056], ["O", 0.8644, 0.3655, 0.6886], ["O", 0.2594, 0.2784, 0.6286], ["O", 0.1693, 0.5578, 0.5195], ["O", 0.2557, 0.7835, 0.3477], ["O", 0.6302, 0.2398, 0.7493], ["Nb", 0.4264, 0.8628, 0.3895], ["Nb", 0.0686, 0.7415, 0.3425], ["O", 0.2423, 0.2428, 0.7328], ["Nb", 0.9241, 0.6104, 0.84], ["O", 0.1689, 0.0256, 0.6366], ["O", 0.6953, 0.358, 0.375], ["Nb", 0.707, 0.845, 0.3482], ["Nb", 0.9751, 0.8731, 0.6539], ["O", 0.5084, 0.3547, 0.7135], ["O", 0.2226, 0.0304, 0.2911], ["O", 0.2594, 0.1285, 0.5359], ["O", 0.822, 0.934, 0.4995], ["Nb", 0.7809, 0.5612, 0.5941], ["O", 0.8463, 0.9481, 0.3984], ["Nb", 0.3063, 0.4303, 0.7525], ["O", 0.0235, 0.8842, 0.3597], ["O", 0.7413, 0.3425, 0.4608], ["Nb", 0.8503, 0.2925, 0.8557], ["Nb", 0.1393, 0.3885, 0.4911], ["Nb", 0.5693, 0.3855, 0.7837], ["O", 0.2138, 0.8414, 0.539], ["Nb", 0.3129, 0.0031, 0.4983], ["Nb", 0.4085, 0.5092, 0.3879], ["O", 0.8181, 0.436, 0.8804], ["O", 0.6576, 0.144, 0.8594], ["O", 0.6875, 0.9353, 0.599], ["O", 0.8355, 0.8829, 0.7975], ["O", 0.6365, 0.1089, 0.6634], ["O", 0.6026, 0.9361, 0.4373], ["O", 0.2588, 0.4161, 0.4327], ["O", 0.0779, 0.6159, 0.8813], ["Nb", 0.0614, 0.0412, 0.4146], ["Nb", 0.6727, 0.2603, 0.5301], ["O", 0.2972, 0.466, 0.3294], ["Nb", 0.8156, 0.9975, 0.7574], ["O", 0.5846, 0.3732, 0.5122], ["O", 0.3015, 0.0317, 0.7232], ["O", 0.713, 0.3355, 0.5959], ["Nb", 0.292, 0.6389, 0.6744], ["Nb", 0.3175, 0.1753, 0.6803], ["O", 0.3742, 0.8398, 0.699], ["O", 0.2997, 0.2975, 0.2642], ["Nb", 0.5748, 0.3531, 0.433], ["O", 0.3452, 0.899, 0.4468], ["O", 0.1703, 0.428, 0.7896], ["Nb", 0.655, 0.3031, 0.6759], ["O", 0.9038, 0.5174, 0.5457], ["O", 0.4878, 0.2294, 0.8253], ["O", 0.9636, 0.9785, 0.5874], ["O", 0.1533, 0.6303, 0.7269], ["O", 0.4553, 0.3574, 0.3705], ["Nb", 0.0046, 0.385, 0.7306], ["O", 0.5727, 0.4928, 0.5925], ["O", 0.5202, 0.2633, 0.2824], ["O", 0.4969, 0.0929, 0.5313], ["Nb", 0.7548, 0.8343, 0.5611], ["Nb", 0.3753, 0.1661, 0.3312], ["O", 0.4136, 0.6038, 0.7162], ["Nb", 0.1143, 0.3313, 0.299], ["Nb", 0.1449, 0.1549, 0.5797], ["O", 0.4285, 0.1797, 0.4468], ["O", 0.9455, 0.1973, 0.7355], ["H", 0.6149, 0.3015, 0.2958], ["H", 0.0168, 0.8646, 0.1898], ["H", 0.283, 0.2445, 0.2331], ["H", 0.386, 0.3859, 0.259], ["H", 0.9738, 0.1456, 0.8385], ["H", 0.0581, 0.4333, 0.9042], ["H", 0.1711, 0.6891, 0.8718], ["H", 0.8606, 0.7988, 0.8463]]}, "definitions": "The barrier for holes is the channel's valence edge less the insulator's, and that for electrons is the insulator's conduction edge less the channel's. By our own rule, the glass's valence edge passes over one filled level for every 20 anions, which in oxides usually puts it 0.2 to 0.7 eV under the highest, and with nitrogen can put it further. Its conduction edge passes over up to as many empty levels that are spread over fewer than ten atoms.", "run_times": ["r²SCAN and HSE06 on the channel in our DFT code, 2 runs (3 to 12 atoms): 22 to 28 s each on 16 vCPUs (AMD EPYC, Intel Xeon).", "melt, quench and vibrations of the glass with PET-MAD, 6 runs (98 atoms): 1,696 to 1,790 s each on 4 vCPUs (Intel Xeon).", "r²SCAN relaxation of the glass in our DFT code, 6 runs (98 atoms): 217 to 749 s each on 16 vCPUs (AMD EPYC, Intel Xeon).", "levels of the glass in our DFT code, once with HSE06 and twice with dielectric-dependent PBE0, 6 runs (98 atoms): 242 to 459 s each on 16 vCPUs (AMD EPYC).", "melt and quench of the film with PET-MAD, 16 runs (124 atoms): 790 to 2,065 s each on 4 vCPUs (AMD EPYC, Intel Xeon).", "relaxation of the sheet on the film with PET-MAD and D3, 16 runs (160 atoms): 249 to 810 s each on 4 vCPUs (AMD EPYC, Intel Xeon).", "r²SCAN+rVV10 relaxation of the stack in our DFT code, 16 runs (160 atoms): 60 to 149 s each on 16 vCPUs (AMD EPYC, Intel Xeon)."]}